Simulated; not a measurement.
{"formula": "Sc2Te3", "space_group": "P2_1/m", "property": "dielectric response", "method": {"name": "r²SCAN perturbation theory for the field, and r²SCAN+rVV10 finite displacements for the vibrations, at 0 K", "program": "dft", "known_error": "In our tests against measurements, in r²SCAN, electronic permittivities over 5, in transition metals' compounds, were typically 16% too high (12 crystals), and static ones under 20 in those compounds were 13% off (10, mostly measured at room temperature)."}, "notes": ["In our tests on crystals that have gaps under 1.5 eV and no Pb or Bi, the electronic permittivity was up to 40% off.", "The indices and the reflectance, at normal incidence, hold well below the gap and above the vibrations, and the polarisability is by Clausius and Mossotti's relation. A single permittivity is a mean over directions, and the single index and the reflectance follow from the mean electronic permittivity. The principal indices are listed lowest first, and the birefringence is their spread.", "Tensors have x along a and y in the plane of a and b, and a Born tensor is that of the atom at its site's listed position, with a row for each direction of the field. An element's sites are numbered in the structure's order.", "The listed frequencies are harmonic, at Γ and transverse, with each degenerate set given once. Stability away from Γ wasn't calculated.", "The remaining notes are on the crystal's structure and ground state.", "The ground state's two gaps alone don't show whether spin–orbit coupling has inverted the bands.", "With spin–orbit coupling a gap in r²SCAN+rVV10 is usually too narrow, unless the bands are inverted, so it needn't be nearer the real one than the gap without."], "caution": "Some of these results are doubtful; see the notes after them.", "structure": {"cell": {"a": 7.201, "b": 4.113, "c": 10.368, "beta": 102.78}, "sites": [["Sc", "2e", 0.1324, 0.25, 0.1464], ["Sc", "2e", 0.2701, 0.25, 0.5102], ["Te", "2e", 0.5217, 0.25, 0.3256], ["Te", "2e", 0.748, 0.25, 0.0043], ["Te", "2e", 0.9657, 0.25, 0.6608]], "relaxed_in": "r²SCAN+rVV10", "starting_structure": "a calculated one from the Alexandria database"}, "values": {"static_permittivity": 19.1, "electronic_permittivity": 11.0, "ionic_permittivity": 8.11, "refractive_index": 3.32, "principal_refractive_indices": [3.094, 3.375, 3.466], "birefringence": 0.372, "reflectance_below_the_gap": 0.288, "electronic_polarisability_Å3_per_formula_unit": 27.5, "static_permittivity_tensor": [[16.2, 0, 2.7], [0, 23.5, 0], [2.7, 0, 17.6]], "electronic_permittivity_tensor": [[10.2, 0, 0.9], [0, 12.0, 0], [0.9, 0, 10.8]], "born_charges_e": [{"site": "Sc1", "mean": 3.63, "tensor": [[2.28, 0, 0.71], [0, 4.3, 0], [1.01, 0, 4.32]]}, {"site": "Sc2", "mean": 3.63, "tensor": [[4.14, 0, 0.29], [0, 4.37, 0], [0.12, 0, 2.37]]}, {"site": "Te1", "mean": -2.36, "tensor": [[-2.72, 0, -0.92], [0, -2.47, 0], [-0.91, 0, -1.88]]}, {"site": "Te2", "mean": -2.15, "tensor": [[-1.21, 0, -0.37], [0, -2.78, 0], [-0.61, 0, -2.47]]}, {"site": "Te3", "mean": -2.75, "tensor": [[-2.5, 0, 0.29], [0, -3.42, 0], [0.38, 0, -2.34]]}], "infrared_active_frequencies_cm-1": [57, 67, 91, 98, 110, 130, 172, 175, 179, 188, 245, 271], "permittivity_that_each_adds": [0.05, 0.05, 0.04, 0.23, 0.09, 0.06, 1.19, 1.43, 2.35, 2.32, 0.26, 0.02], "other_optical_frequencies_cm-1": [58, 71, 76, 79, 91, 99, 107, 111, 133, 166, 182, 185, 193, 245, 264], "highest_polar_longitudinal_frequency_cm-1": 273}, "ground_state": {"method": "r²SCAN+rVV10", "program": "dft", "energy_above_hull_meV_per_atom": 15, "magnetic_order": "none"}, "notes_on_the_results": {"notes": ["The least direct gap is only 0.57 eV in r²SCAN+rVV10, whose gaps are usually too narrow, so the electronic permittivity and the figures that grow with it may be too large. In our tests r²SCAN's ε∞ was 7% above measurement in GaAs, but 29% in Cu₂O, whose band edge has d states.", "Of the 8.11 that the ions add to the mean permittivity, 2.35 comes from the vibration at 179 cm⁻¹ (kinetic energy 78% Sc and 22% Te), 2.32 from that at 188 cm⁻¹ (78% Sc and 22% Te) and 1.43 from that at 175 cm⁻¹ (81% Sc and 19% Te). The lowest vibration that adds 0.1 or more is at 98 cm⁻¹ (99% Te), and adds 0.23. The polar vibrations' mean frequency, weighted by what each adds and taken over inverse squares, is 169 cm⁻¹. That leaves out those under 67 cm⁻¹, which together add only 0.05.", "The lowest optical vibration's kinetic energy is 79% Te and 21% Sc, and the highest one's 89% Sc and 11% Te.", "Spin–orbit coupling more than halves the gap in r²SCAN+rVV10, so these values, which leave it out, may be far off.", "The structure's symmetry forbids piezoelectricity.", "The remaining notes are on the crystal's structure and ground state.", "The crystal lies 15 meV per atom above another structure of this formula, a measured one (COD 9008008) in space group Fddd.", "In r²SCAN+rVV10, a gap as narrow as this crystal's is often half the real one, or less."]}, "run_times": {"this_property": ["r²SCAN+rVV10 finite-difference Γ-point phonons with their ground state (10 atoms, 120 k-points): 87 s on 16 vCPUs (AMD EPYC).", "r²SCAN DFPT permittivity and Born charges with their ground state (10 atoms, 120 k-points, further k-points of its own for the field's response): 1.9 min on 16 vCPUs (AMD EPYC).", "Together these used 53 vCPU-minutes."]}}